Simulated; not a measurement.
{"formula": "Cs3La2PuS6", "space_group": "C2/m", "property": "band gap", "method": {"name": "HSE06, without phonons or spin–orbit coupling", "program": "dft", "known_error": "We have no test on such magnets, and in our tests on four magnetic dioxides of actinides HSE06 missed the measured gap by 0.3 eV on average."}, "notes": ["The least direct gap is taken within one spin.", "Spin–orbit coupling, which is left out, splits a partly filled f shell, and may change this gap markedly.", "Coordinates of k are in the reciprocal axes of the conventional cell.", "The remaining notes are on the crystal's structure and ground state.", "A partly filled 5f shell has several states in r²SCAN, and a calculation can end in one that is up to 0.1 eV per atom above the lowest, with another gap and another ranking of the magnetic orders.", "r²SCAN puts the filled 5f levels of plutonium too high and the empty ones too low, so the real gap may be much wider than r²SCAN's.", "r²SCAN+rVV10 can choose the wrong magnetic order, or give one to a crystal that really has none."], "caution": "The crystal's structure or ground state is in some doubt; see the notes after the results.", "values": {"band_gap_eV": 2.47, "gap_type": "indirect", "valence_top_at": "Γ", "conduction_bottom_at": "zone-boundary point k = (0.5, 0.5, −0.5)", "least_direct_gap_eV": 2.69, "least_direct_gap_at": "zone-boundary point k = (0.5, 0.5, −0.5)", "band_gap_with_spin_orbit_eV": null}, "structure": {"cell": {"a": 7.375, "b": 12.823, "c": 8.389, "beta": 107.11}, "sites": [["Cs", "2a", 0, 0, 0], ["Cs", "4g", 0, 0.3321, 0], ["La", "4h", 0, 0.1666, 0.5], ["Pu", "2d", 0, 0.5, 0.5], ["S", "4i", 0.2369, 0, 0.6881], ["S", "8j", 0.2249, 0.3368, 0.6872]], "relaxed_in": "r²SCAN+rVV10", "starting_structure": "a calculated one from the Alexandria database"}, "ground_state": {"method": "r²SCAN+rVV10", "program": "dft", "energy_above_hull_meV_per_atom": 3, "band_gap_eV": 1.02, "band_gap_with_spin_orbit_eV": 0.84, "magnetic_order": "ferromagnetic", "kind_of_order_is_decided_in_this_method": false}, "notes_on_the_results": {"notes": ["Both edges belong to the majority spin.", "HSE06 with spin–orbit coupling isn't set up here for magnets. The change that the coupling makes in r²SCAN+rVV10 would leave a gap of 2.29 eV, but what it does to this partly filled shell there needn't hold in HSE06.", "The remaining notes are on the crystal's structure and ground state.", "The ground state's moments on plutonium are the spins alone, without the orbital moments that spin–orbit coupling brings. The real moments on plutonium, and their order, may be quite different, or they may vanish.", "The magnetic order is undecided, since the lowest states are too close to rank with confidence. The spins lie 7.4 Å or more apart and hardly couple, so they would be paramagnetic at all but the lowest temperatures."]}, "run_times": {"this_property": ["HSE06 single point with band energies, 2 runs (12 atoms, 3×3×3 k-mesh, bands at 7 k-points, spin-polarised): 6.0 to 53 min each on 16 vCPUs.", "PBEsol+U single point, 2 runs (12 atoms, 8 k-points, spin-polarised): 19 s each on 4 vCPUs (Intel Xeon).", "PBEsol+U search for the lowest filling of the orbitals (12 atoms, 8 k-points, spin-polarised, light settings): 2.1 min on 4 vCPUs (Intel Xeon).", "Together these used 16 vCPU-hours."]}}